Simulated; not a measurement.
{"formula": "Ba2InGaO5", "space_group": "Cmc2_1", "property": "effective masses", "method": {"name": "r²SCAN without spin–orbit coupling or phonons, as the bare bands' conductivity masses, averaged over each edge's carriers at 300 K", "program": "The DFT code and BoltzTraP2 26.3.1", "known_error": "We have no test on bands as narrow as its holes', whose masses depend strongly on the functional, and whose real carriers often hop as small polarons, while in our tests the electrons' masses of 12 semiconductors were 8% off HSE06's."}, "notes": ["A carrier's mass is the harmonic mean over directions.", "The distance to the next band is the least at one k-point, among the states within 0.1 eV of the edge.", "Spin–orbit coupling on its heavy atoms can change the masses markedly.", "Coordinates of k are in the reciprocal axes of the conventional cell.", "The remaining notes are on the crystal's structure and ground state.", "The gap in r²SCAN is typically 20 to 30% too narrow, by our tests."], "caution": "Some of these results are doubtful; see the notes after them.", "values": {"electron_mass_mₑ": 0.37, "electron_masses_by_direction_mₑ": {"along a": 0.31, "along b": 0.38, "along c": 0.45}, "electron_density_of_states_mass_mₑ": 0.37, "effective_density_of_conduction_states_at_300_K_per_cm3": 5.6e+18, "conduction_bottom_at": "Γ", "distance_to_the_next_conduction_band_eV": 1.02, "hole_mass_mₑ": 5.3, "hole_masses_by_direction_mₑ": {"along c": 3.1, "along a": 5.8, "along b": 16}, "hole_density_of_states_mass_mₑ": 13, "effective_density_of_valence_states_at_300_K_per_cm3": 1.1e+21, "valence_top_at": "Γ", "distance_to_the_next_valence_band_eV": 0.0}, "structure": {"cell": {"a": 3.409, "b": 15.148, "c": 11.095}, "sites": [["Ba", "4a", 0, 0.1105, 0], ["Ba", "4a", 0, 0.134, 0.3605], ["In", "4a", 0, 0.2115, 0.6504], ["Ga", "4a", 0, 0.4431, 0.2369], ["O", "4a", 0, 0.0524, 0.6568], ["O", "4a", 0, 0.2906, 0.0259], ["O", "4a", 0, 0.3217, 0.2791], ["O", "4a", 0, 0.3488, 0.6738], ["O", "4a", 0, 0.4998, 0.3803]], "relaxed_in": "r²SCAN", "starting_structure": "a calculated one from the Alexandria database"}, "ground_state": {"method": "r²SCAN", "program": "dft", "energy_above_hull_meV_per_atom": 90, "magnetic_order": "none"}, "notes_on_the_results": {"notes": ["With spin–orbit coupling the valence top is at a point near k = (0.33, 0, 0), so the holes' masses may differ from these.", "The remaining notes are on the crystal's structure and ground state.", "The crystal lies 90 meV per atom above another structure of this formula, one from the Materials Project in space group Imma."]}, "run_times": {"this_property": ["r²SCAN single point with band energies, 6 runs (18 atoms, 40 k-points): from 12 s (bands at 48 k-points) to 55 s (bands at 320 k-points) on 16 vCPUs (AMD EPYC), summing to 2.8 min.", "r²SCAN single point with band energies (18 atoms, 40 k-points, bands at 1 k-point): 16 s on 4 vCPUs (AMD EPYC).", "BoltzTraP2, band interpolation and Boltzmann transport (18 atoms, 9 bands, 600 irreducible k-points): 21 s on 4 vCPUs (AMD EPYC).", "Together these used 47 vCPU-minutes."]}}